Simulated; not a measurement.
{"formula": "Cs2Mo3O9(TeO3)", "space_group": "P6_3", "property": "elastic stiffness", "method": {"name": "r²SCAN, from the stresses under strains of about 1% with the atoms relaxed, at 0 K", "program": "dft", "known_error": "In our tests of r²SCAN on semiconductors and insulators without moments, the bulk modulus was typically 6% from the measured one (167 crystals), and the shear modulus 4%, mostly too high (57)."}, "notes": ["The constants are the independent ones, in Voigt's notation, with x along a and y in the plane of a and b.", "The first three moduli are a polycrystal's, as Hill's means of Reuss's and Voigt's bounds, and they give the sound speeds and the Debye temperature. The hydrostatic bulk modulus is a single crystal's, in the limit of zero pressure. The minimum conductivity is Cahill's estimate of what vibrations alone would carry in the same solid fully disordered, at high temperature, and isn't the crystal's.", "An elastically stable crystal can still have unstable vibrations.", "The values leave out spin–orbit coupling.", "The remaining notes are on the crystal's structure and ground state.", "In a wide-gap oxide of Ti, V, Nb, Ta, Mo or W, the gap in r²SCAN is typically 0 to 15% below the measured edge of absorption, by our tests."], "structure": {"cell": {"a": 7.426, "c": 12.295}, "sites": [["Cs", "2b", "1/3", "2/3", 0], ["Cs", "2b", "1/3", "2/3", 0.3637], ["Mo", "6c", 0.1349, 0.3388, 0.6636], ["Te", "2a", 0, 0, 0.4276], ["O", "6c", 0.0894, 0.5452, 0.6251], ["O", "6c", 0.1159, 0.8579, 0.4999], ["O", "6c", 0.1236, 0.8737, 0.1749], ["O", "6c", 0.1853, 0.796, 0.7991]], "relaxed_in": "r²SCAN", "starting_structure": "a measured one from the Crystallography Open Database"}, "values": {"bulk_modulus_GPa": 47.8, "shear_modulus_GPa": 23.2, "young_modulus_GPa": 59.9, "poisson_ratio": 0.29, "elastically_stable": true, "elastic_constants_GPa": {"C11": 113, "C12": 44.4, "C13": 28.8, "C33": 47.9, "C44": 16.6}, "density_g_per_cm3": 4.94, "hydrostatic_bulk_modulus_GPa": 42.6, "bulk_modulus_bounds_GPa": [42.6, 53.0], "shear_modulus_bounds_GPa": [21.5, 24.9], "universal_anisotropy_index": 1.0, "bulk_over_shear_modulus": 2.06, "young_moduli_along_x_y_z_GPa": [87.6, 87.6, 37.3], "linear_compressibilities_along_x_y_z_per_TPa": [3.26, 3.26, 17.0], "longitudinal_sound_speed_km_per_s": 3.99, "transverse_sound_speed_km_per_s": 2.17, "mean_sound_speed_km_per_s": 2.42, "debye_temperature_K": 284, "minimum_lattice_thermal_conductivity_W_per_m_K": 0.72}, "ground_state": {"method": "r²SCAN", "program": "dft", "energy_above_hull_meV_per_atom": 0, "magnetic_order": "none"}, "run_times": {"this_property": ["r²SCAN relaxation in a fixed cell for the elastic constants, 5 runs (36 atoms, 48 k-points): from 19 s (4 steps) to 1.8 min (7 steps) on 16 vCPUs, summing to 5.2 min."]}}